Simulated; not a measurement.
{"formula": "RbCuScBr6", "space_group": "P1", "property": "altermagnetism and spin splitting", "method": {"name": "r²SCAN+U+rVV10 (U = 3 eV on Cu)", "program": "dft", "known_error": "Its classing of a given order agreed with a second analysis for all 137 antiferromagnets in our tests, so it is as sure as the calculated order and structure."}, "notes": ["In the calculated order, spins are opposed in all of the Cu–Cu pairs at 6.59 Å and in none at 6.63 Å. The real crystal's pattern can be another.", "The remaining notes are on the crystal's structure and ground state.", "In our tests on five chlorides and bromides, the gap in r²SCAN with a U was up to 1.5 eV too narrow.", "r²SCAN+U+rVV10 can choose the wrong magnetic order, or give one to a crystal that really has none."], "caution": "The crystal's structure or ground state is in some doubt; see the notes after the results.", "values": {"is_altermagnet": false, "largest_spin_moment_within_a_sphere_μB": 0.48}, "structure": {"cell": {"a": 6.59, "b": 6.628, "c": 6.997, "alpha": 94.31, "beta": 98.53, "gamma": 109.21}, "sites": [["Rb", "1a", 0, 0, 0], ["Cu", "1a", 0.8088, 0.3201, 0.438], ["Sc", "1a", 0.4216, 0.6206, 0.5085], ["Br", "1a", 0.0679, 0.5772, 0.249], ["Br", "1a", 0.1349, 0.2865, 0.629], ["Br", "1a", 0.4253, 0.8957, 0.7799], ["Br", "1a", 0.4967, 0.3559, 0.2291], ["Br", "1a", 0.6695, 0.9236, 0.3312], ["Br", "1a", 0.7311, 0.5169, 0.7204]], "relaxed_in": "r²SCAN+U+rVV10 (U = 3 eV on Cu)", "starting_structure": "a calculated one from the Alexandria database"}, "ground_state": {"method": "r²SCAN+U+rVV10", "program": "dft", "energy_above_hull_meV_per_atom": 51, "magnetic_order": "antiferromagnetic"}, "notes_on_the_results": {"notes": ["It isn't an altermagnet, since a translation takes one spin's atoms to the other's, which makes the two spins' bands the same at every k-point. None of the orders that were searched is one.", "The remaining notes are on the crystal's structure and ground state.", "The crystal's relaxation moved far from the starting structure."]}}